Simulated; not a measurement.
{"formula": "Mg8NiCu2", "space_group": "C2/m", "property": "electric field gradients and quadrupole couplings", "method": {"name": "r²SCAN", "program": "dft", "known_error": "In our tests on 74 crystals, 83 quadrupole couplings of various elements lay typically 10% from the measured ones, and within 25% four times in five, though small ones can be far off."}, "notes": ["The gradients are for atoms at rest. Vzz is the tensor's principal value of largest size. A coupling is the size of eQVzz/h, for the isotope's tabulated quadrupole moment Q (Stone, IAEA, INDC(NDS)-0833, 2021). A site's number counts its element's sites in the structure's order."], "caution": "Some of these results are doubtful; see the notes after them.", "structure": {"cell": {"a": 14.966, "b": 4.517, "c": 6.374, "beta": 112.06}, "sites": [["Mg", "4i", 0.1005, 0, 0.4378], ["Mg", "4i", 0.1637, 0, 0.9386], ["Mg", "4i", 0.3111, 0, 0.73], ["Mg", "4i", 0.4767, 0, 0.2168], ["Ni", "2a", 0, 0, 0], ["Cu", "4i", 0.3186, 0, 0.3195]], "relaxed_in": "r²SCAN", "starting_structure": "a calculated one from the Alexandria database"}, "values": {"sites": {"Mg1": {"Vzz_1e21_V_per_m2": 1.85, "asymmetry": 0.43, "isotope": "25Mg", "quadrupole_coupling_size_MHz": 8.91, "highest_NQR_line_MHz": 2.59}, "Mg2": {"Vzz_1e21_V_per_m2": -0.49, "asymmetry": 0.23, "isotope": "25Mg", "quadrupole_coupling_size_MHz": 2.34, "highest_NQR_line_MHz": 0.696}, "Mg3": {"Vzz_1e21_V_per_m2": -0.48, "asymmetry": 0.6, "isotope": "25Mg", "quadrupole_coupling_size_MHz": 2.29, "highest_NQR_line_MHz": 0.648}, "Mg4": {"Vzz_1e21_V_per_m2": 0.91, "asymmetry": 0.72, "isotope": "25Mg", "quadrupole_coupling_size_MHz": 4.36, "highest_NQR_line_MHz": 1.21}, "Ni": {"Vzz_1e21_V_per_m2": null}, "Cu": {"Vzz_1e21_V_per_m2": 1.31, "asymmetry": 1.0, "isotope": "63Cu", "quadrupole_coupling_size_MHz": 6.95, "highest_NQR_line_MHz": 4.01}}}, "ground_state": {"method": "r²SCAN", "program": "dft", "energy_above_hull_meV_per_atom": 68, "magnetic_order": "none"}, "notes_on_the_results": {"notes": ["In 10²¹ V/m², Vzz comes out as −0.82 (asymmetry 0.53) at Ni. That isn't given as a value, since it changes much with the k-points.", "At Cu, a coarser mesh of k-points changes the gradient by 12%.", "By Löwdin's projections, Cu's d orbitals hold 9.87 electrons, and dxy + dx²−y² − (dxz + dyz)/2 − dz² is −0.01, with z along the axis of Vzz. These counts move charge from anions to cations, so they compare only between sites with like neighbours, and to about 0.03 electron. A positive imbalance makes Vzz more positive, but uneven p orbitals, which aren't counted, often outweigh it.", "At Mg1, Mg2, Mg3 and Mg4, a coarser mesh of k-points may change the gradient by up to a quarter, or by 0.04 × 10²¹ V/m² where it is small.", "Where the asymmetry is near 1, Vzz's sign and axis say little."]}, "run_times": {"this_property": ["r²SCAN single point with electric field gradients, 2 runs (11 atoms): 17 s (480 k-points) and 20 s (960 k-points) on 16 vCPUs (AMD EPYC).", "r²SCAN single point (11 atoms, 480 k-points): 21 s on 16 vCPUs (AMD EPYC).", "Together these used 15 vCPU-minutes."]}}